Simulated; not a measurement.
{"formula": "BiSiTe3", "space_group": "P-31m", "property": "Seebeck coefficient against doping and temperature", "of": {"carriers": "holes"}, "method": {"name": "Boltzmann equation at a constant relaxation time, on HSE06's bands with spin–orbit coupling, as our own script fitted them to its levels and r²SCAN's", "program": "The DFT code and BoltzTraP2 26.3.1", "known_error": "In our tests on 16 doped crystals with gaps under 1 eV in r²SCAN, it missed 66 measured coefficients by 20 μV/K in the median, and nine in ten by under 70."}, "notes": ["BoltzTraP2 interpolated the bands from 92 k-points that symmetry leaves distinct, and misses further points near the edges by about 2 meV.", "The undoped values hang on the gap, and the coefficient above all on the assumption that electrons and holes have the same relaxation time. At 300 K they hold only for a perfect crystal, since a real one's defects can outnumber so few carriers.", "Each mass is that of one parabolic band with as many holes and the same conductivity or Seebeck coefficient. Those are of the holes alone, and count the undoped crystal's own among them.", "The values without an axis are for grains of all orientations side by side.", "While one sign of carrier conducts, the coefficient depends on how the relaxation time changes with energy, and not on its length. The second set of values has scattering in proportion to the density of states, which in doped crystals missed measurements by more, nearly always falling short, and sometimes had the wrong sign.", "Doping only moves the Fermi level in the static crystal's bands, which is crude at 10²¹ per cm³. Phonon drag and polarons are left out, and whether the crystal can be so doped or so heated isn't calculated.", "The remaining notes are on the crystal's structure and ground state.", "The ground state's two gaps alone don't show whether spin–orbit coupling has inverted the bands.", "Without spin–orbit coupling, the gap in r²SCAN+rVV10 of a compound of Pb, Bi or Po can be far wider than the real one, as it is in PbTe and Bi₂Te₃.", "With spin–orbit coupling a gap in r²SCAN+rVV10 is usually too narrow, unless the bands are inverted, so it needn't be nearer the real one than the gap without."], "caution": "Some of these results are doubtful; see the notes after them.", "values": {"net_doping_per_cm3": [1e+18, 1e+19, 1e+20, 1e+21], "seebeck_coefficient_microvolt_per_K": {"300 K": [341, 180, 98, 44], "600 K": [255, 317, 173, 73], "900 K": [-40, 282, 231, 95]}, "seebeck_coefficient_with_scattering_by_density_of_states_microvolt_per_K": {"300 K": [239, 76, 38, 16], "600 K": [-56, 173, 74, 28], "900 K": [-192, -5, 110, 38]}, "seebeck_coefficient_by_axis_microvolt_per_K": {"a": {"300 K": [334, 178, 104, 45], "600 K": [179, 321, 180, 74], "900 K": [-107, 247, 238, 96]}, "c": {"300 K": [352, 184, 88, 41], "600 K": [429, 310, 159, 71], "900 K": [255, 358, 218, 94]}}, "conductivity_over_relaxation_time_1e18_per_ohm_m_s": {"300 K": [0.077, 0.66, 5.0, 46], "600 K": [0.084, 0.56, 5.0, 45], "900 K": [0.44, 0.63, 4.8, 43]}, "conductivity_over_relaxation_time_by_axis_1e18_per_ohm_m_s": {"a": {"300 K": [0.073, 0.6, 4.7, 49], "600 K": [0.088, 0.53, 4.8, 47], "900 K": [0.54, 0.65, 4.8, 44]}, "c": {"300 K": [0.086, 0.78, 5.6, 41], "600 K": [0.077, 0.62, 5.3, 41], "900 K": [0.25, 0.59, 4.9, 39]}}, "undoped_seebeck_coefficient_microvolt_per_K": {"300 K": -304, "600 K": -168, "900 K": -94}, "undoped_seebeck_coefficient_with_scattering_by_density_of_states_microvolt_per_K": {"300 K": -468, "600 K": -283, "900 K": -199}, "undoped_seebeck_coefficient_by_axis_microvolt_per_K": {"a": {"300 K": -412, "600 K": -240, "900 K": -153}, "c": {"300 K": 258, "600 K": 212, "900 K": 206}}, "undoped_conductivity_over_relaxation_time_1e18_per_ohm_m_s": {"300 K": 0.00099, "600 K": 0.08, "900 K": 0.47}, "undoped_conductivity_over_relaxation_time_by_axis_1e18_per_ohm_m_s": {"a": {"300 K": 0.0012, "600 K": 0.1, "900 K": 0.58}, "c": {"300 K": 0.00048, "600 K": 0.038, "900 K": 0.23}}, "undoped_carriers_of_each_sign_per_cm3": {"300 K": 3400000000000000.0, "600 K": 3.7e+17, "900 K": 2.8e+18}, "fermi_level_below_the_valence_band_top_eV": {"300 K": [-0.03, 0.04, 0.16, 0.43], "600 K": [-0.14, -0.02, 0.13, 0.42], "900 K": [-0.2, -0.11, 0.09, 0.4]}, "conductivity_mass_in_electron_masses": {"300 K": [0.36, 0.43, 0.56, 0.61], "600 K": [0.49, 0.51, 0.57, 0.63], "900 K": [0.55, 0.56, 0.59, 0.66]}, "seebeck_mass_in_electron_masses": {"300 K": [0.3, 0.37, 0.75, 1.5], "600 K": [0.56, 0.6, 0.81, 1.3], "900 K": [0.78, 0.8, 0.91, 1.1]}, "highest_power_factor_over_relaxation_time_1e10_W_per_m_K2_s": {"300 K": 9.0, "600 K": 25, "900 K": 41}, "doping_at_that_power_factor_per_cm3": {"300 K": 1e+21, "600 K": 8e+20, "900 K": 7e+20}, "seebeck_coefficient_at_that_power_factor_microvolt_per_K": {"300 K": 44, "600 K": 81, "900 K": 119}, "with_a_coefficient_of_at_least_100_microvolt_per_K": {"highest_power_factor_over_relaxation_time_1e10_W_per_m_K2_s": {"300 K": 4.7, "600 K": 22}, "doping_at_that_power_factor_per_cm3": {"300 K": 9e+19, "600 K": 5e+20}, "seebeck_coefficient_at_that_power_factor_microvolt_per_K": {"300 K": 100, "600 K": 101}}, "gap_of_these_bands_eV": 0.34}, "structure": {"cell": {"a": 7.294, "c": 7.306}, "sites": [["Bi", "2c", "1/3", "2/3", 0], ["Si", "2e", 0, 0, 0.1584], ["Te", "6k", 0.3265, 0, 0.2725]], "relaxed_in": "r²SCAN+rVV10", "starting_structure": "a calculated one, made by putting other elements into a structure from the Materials Project or the Crystallography Open Database and relaxing it with the learned potential PET-OMat"}, "ground_state": {"method": "r²SCAN+rVV10", "program": "dft", "energy_above_hull_meV_per_atom": 0, "magnetic_order": "none"}, "notes_on_the_results": {"notes": ["The bands are r²SCAN's, corrected by a fit to HSE06's own levels at 34 k-points. Near the edges the fit misses a point that is left out of it by about 2 meV, on average.", "The bands have a gap of 0.34 eV, against a gap of 0.25 eV in r²SCAN with spin–orbit coupling. HSE06 was made self-consistent on a thin k-mesh, which can widen a narrow gap by about 0.05 eV.", "Within 0.3 eV of their top, the valence bands have maxima at A (one valley). Valleys with a barrier of under 15 meV between them count as one.", "The undoped crystal's own electrons and holes change the coefficient by 10 μV/K or more up to 10¹⁸ per cm³ at 600 K and up to 10¹⁹ at 900 K, and the second set's often at heavier doping and lower temperature too. Those values, of which some even have their sign reversed, hang on the gap, and on giving electrons and holes the same relaxation time.", "The highest power factor is sought among the dopings of 10¹⁷ to 10²¹ per cm³ that give the coefficient the carriers' own sign, and leave the Fermi level within 0.5 eV of the gap. At 300 K it is still rising at one of those limits. At 300 and 600 K its coefficient is under 100 μV/K in size, so the carriers' own conduction of heat would leave a poor thermoelectric."]}, "run_times": {"this_property": ["r²SCAN single point, 2 runs (10 atoms): 8 s (4×4×4 k-mesh) and 16 s (5×5×5 k-mesh) on 4 vCPUs (Intel Xeon).", "r²SCAN single point with band energies, 2 runs (10 atoms, 4×4×4 k-mesh): 8 s (bands at 10 k-points) and 12 s (bands at 34 k-points) on 4 vCPUs (AMD EPYC).", "r²SCAN+SOC single point with band energies, 5 runs (10 atoms, 4×4×4 k-mesh): from 12 s (bands at 6 k-points) to 34 s (bands at 79 k-points) on 16 vCPUs (AMD EPYC), summing to 94 s.", "Gaussian-process model of a hybrid's correction to the bands, 3 runs: 1 s each on 4 vCPUs (AMD EPYC), summing to 3 s.", "HSE06+SOC single point with band energies, 2 runs (10 atoms, 12 k-points, light settings): 2.6 min (bands at 12 k-points) and 3.7 min (bands at 18 k-points) on 16 vCPUs (AMD EPYC).", "BoltzTraP2, band interpolation and Boltzmann transport (10 atoms, 6 bands, 92 irreducible k-points): 5 s on 4 vCPUs (AMD EPYC).", "BoltzTraP2, band interpolation and search for valleys (10 atoms, 6 bands, 92 irreducible k-points): 3 s on 4 vCPUs (AMD EPYC).", "Together these used 2.2 vCPU-hours."]}}